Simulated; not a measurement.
{"formula": "Sc2Nb3C4", "space_group": "C2/m", "property": "relaxed structure and formation energy", "method": {"name": "r²SCAN", "program": "dft", "known_error": "On alloys and other crystals with few anions or none in our tests, it missed measured formation enthalpies by 0.05 eV per atom and volumes by 1.5% on average. Its competing phases and elements may have used any of our builds. Put on one zero, their energies agreed within 0.13 meV per atom in nine of ten, but about one magnetic run in fifty ended in another state."}, "notes": ["A learned potential took the relaxation's first steps, and DFT finished it. No distortion of lower symmetry was looked for, except any that an order of spins or orbitals brings, so the crystal may be unstable against one.", "The hull is built from a list of measured and predicted phases of these elements, in the same method. Most of those were relaxed by a learned potential and then loosely by DFT, which in a few left the potential's cell as it was.", "In our tests the cohesive energies of 22 transition metals missed by 0.4 eV per atom on average, and a compound carries its elements' errors in proportion.", "The states at the Fermi level are averaged over about 0.1 eV.", "A label such as Nb1 counts that element's sites, in the structure's order.", "The formation energy is relative to hcp Sc (ferromagnetic in r²SCAN, unlike the real metal; the moments lower that metal by about 40 meV per Sc atom), bcc Nb and graphite.", "Our list of phases has no other structure of this formula, so none was compared."], "values": {"formation_energy_eV_per_atom": -0.745, "energy_above_hull_meV_per_atom": 18, "cohesive_energy_eV_per_atom": 7.17, "band_gap_eV": 0.0, "states_at_fermi_level_per_eV_per_atom": 0.34, "unenhanced_sommerfeld_coefficient_mJ_per_K2_per_mol_of_atoms": 0.81, "density_g_per_cm3": 5.94, "volume_Å3_per_atom": 12.94, "magnetic_order": "none", "dimensions_of_bonding": 3, "is_polar": false, "nearest_neighbours_Å": {"Nb–C": 2.12, "Sc–C": 2.24}, "neighbours": {"Sc": "4 C (2 at 2.24 and 2 at 2.32 Å), 7 Nb at 3.12 to 3.38 Å and 5 Sc (2 at 3.14, 2 at 3.18 and 1 at 3.37 Å)", "Nb1": "6 C (4 at 2.26 and 2 at 2.27 Å), 8 Nb (4 at 3.11, 2 at 3.18 and 2 at 3.20 Å) and 4 Sc at 3.18 Å [NbC₆ octahedron]", "Nb2": "5 C (1 at 2.12, 2 at 2.22 and 2 at 2.25 Å), 7 Nb at 3.05 to 3.20 Å and 5 Sc (1 at 3.12, 2 at 3.32 and 2 at 3.38 Å)", "C1": "3 Nb (2 at 2.22 and 1 at 2.27 Å) and 3 Sc (2 at 2.24 and 1 at 2.32 Å)", "C2": "5 Nb (1 at 2.12, 2 at 2.25 and 2 at 2.26 Å) and 1 Sc at 2.32 Å"}, "lowest_mixture_of_other_formulas": [{"formula": "Sc2Nb4C5", "space_group": "P-1", "share_of_atoms": 0.815, "formation_energy_eV_per_atom": -0.774, "structure_is_from": "our own calculations"}, {"formula": "Sc2NbC2", "space_group": "P-3m1", "share_of_atoms": 0.185, "formation_energy_eV_per_atom": -0.716, "structure_is_from": "our own calculations"}], "energy_above_that_mixture_meV_per_atom": 18}, "structure": {"cell": {"a": 10.582, "b": 3.18, "c": 7.919, "beta": 119.06}, "sites": [["Sc", "4i", 0.3957, 0, 0.6072], ["Nb", "2a", 0, 0, 0], ["Nb", "4i", 0.2106, 0, 0.8167], ["C", "4i", 0.2027, 0, 0.2941], ["C", "4i", 0.3956, 0, 0.0951]], "relaxed_in": "r²SCAN", "before_relaxation": {"source": "a calculated one from the Alexandria database", "space_group": "C2/m", "cell": {"a": 10.62, "b": 3.194, "c": 7.942, "beta": 119.01}, "sites": [["Sc", "4i", 0.3956, 0, 0.607], ["Nb", "2a", 0, 0, 0], ["Nb", "4i", 0.2102, 0, 0.8167], ["C", "4i", 0.2025, 0, 0.2952], ["C", "4i", 0.3962, 0, 0.0962]]}}, "notes_on_the_results": {"notes": ["Through its 4 C, Sc shares edges with 2 Sc and 3 Nb, and corners with 2 Sc (Sc–C–Sc 90°) and 8 Nb. Through its 6 C, Nb1 shares edges with 4 Sc and 8 Nb, and corners with 2 Sc and 4 Nb (Nb–C–Nb 179°). Through its 5 C, Nb2 shares edges with 1 Sc and 7 Nb, and corners with 7 Sc and 2 Nb (Nb–C–Nb 179°).", "The relaxed crystal is itself among the listed phases, one from Alexandria.", "No lower state came from starting with parallel spins."]}, "run_times": {"relaxation_and_ground_state": ["The learned potential PET-MAD, first guess at the structure, which DFT may not use (9 atoms): 11 s on 4 vCPUs (AMD EPYC).", "r²SCAN single point, 2 runs (9 atoms): 8 s (288 k-points, light settings) and 15 s (108 k-points, spin-polarised) on 4 vCPUs (AMD EPYC).", "r²SCAN single point, 3 runs (9 atoms): from 7 s to 8 s (both of those: 288 k-points, spin-polarised, light settings) on 16 vCPUs (AMD EPYC), summing to 23 s.", "r²SCAN relaxation (9 atoms, 400 k-points, 5 steps): 10 s on 16 vCPUs (AMD EPYC).", "r²SCAN single point with band energies (9 atoms, 400 k-points, bands at 482 k-points): 10 s on 16 vCPUs (AMD EPYC).", "Together these used 14 vCPU-minutes."]}}